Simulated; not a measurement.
{"formula": "Mg2AgZnGa", "space_group": "P2_1/m", "property": "orbital make-up of the electronic states", "method": {"name": "r²SCAN, with Löwdin's projections of the states", "program": "our DFT code", "known_error": "In our tests on 61 crystals, our DFT code and VASP agreed within 0.05 eV on a centre and 1 point on a share nine times in ten, but another choice of orbitals often changes a share by 10 to 60% of itself, and typically moves a centre by 0.1 eV, or by 0.3 for an early metal's d and 0.7 for a metal's p."}, "notes": ["Our DFT code projects the states on free atoms' orbitals, made orthogonal by Löwdin's method, and our own script averages over energy, so counts and shares are approximate.", "A shell's centre is the mean energy of the middle 80% of its filled states, over all its element's atoms, and its marks are the means around their 10% and 90% points. Its count includes its share of the bonds, so a formally empty shell has one too.", "In our tests against measurement (in arXiv:1505.05245 and arXiv:2007.11150), r²SCAN put the d states of Zn and Cd 1.6 to 3.2 eV too high.", "Energies are from the Fermi level, and states are counted down to −12 eV, or −17 for Zn 3d, Ga 4s and Ga 4p. A shell may have gaps between its marks, so its centre is a mean and needn't be a level. Weight in a distant band can pull a mark far out, and the centre too.", "Densities of states are of both spins, and are converged to about 5%, except beside narrow peaks and in dips. Those at the Fermi level are averaged over about 0.1 eV, so beside a steep edge they take in its tail."], "caution": "Some of these results are doubtful; see the notes after them.", "values": {"filled_shells": {"Ag 4d": {"electrons_per_atom": 9.8, "centre_eV": -5.66, "lower_mark_eV": -6.2, "upper_mark_eV": -4.9}, "Zn 3d": {"electrons_per_atom": 10.0, "centre_eV": -7.82, "lower_mark_eV": -8.2, "upper_mark_eV": -7.5}, "Ga 4s": {"electrons_per_atom": 1.5, "centre_eV": -6.46, "lower_mark_eV": -9.4, "upper_mark_eV": -1.9}, "Ga 4p": {"electrons_per_atom": 3.2, "centre_eV": -3.22, "lower_mark_eV": -7.0, "upper_mark_eV": -0.7}}, "states_at_the_fermi_level_per_eV_per_atom": 0.26, "mean_states_per_eV_per_atom_in_ranges_from_the_fermi_level": {"−1.5 to 0 eV": 0.3, "−0.3 to 0 eV": 0.26, "0 to 0.3 eV": 0.25, "0 to 1.5 eV": 0.29}, "shares_at_the_fermi_level_percent": {"Ga 4p": 29, "Ga 4s": 5, "Ag 4d": 2, "the rest": 63}, "states_at_the_fermi_level_per_eV_per_atom_of_its_element": {"Ag 4d": 0.03, "Zn 3d": 0.006, "Ga 4s": 0.07, "Ga 4p": 0.37}}, "structure": {"cell": {"a": 6.419, "b": 4.293, "c": 6.887, "beta": 107.81}, "sites": [["Mg", "2e", 0.0348, 0.25, 0.1832], ["Mg", "2e", 0.6127, 0.25, 0.375], ["Ag", "2e", 0.6768, 0.25, 0.8007], ["Zn", "2e", 0.0435, 0.25, 0.6023], ["Ga", "2e", 0.3337, 0.25, 0.9468]], "relaxed_in": "r²SCAN", "starting_structure": "a calculated one from the Alexandria database"}, "ground_state": {"method": "r²SCAN", "program": "our DFT code", "energy_above_hull_meV_per_atom": 59, "magnetic_order": "none"}, "notes_on_the_results": {"notes": ["Within 1.5 eV of the Fermi level the density of states, per eV and atom and averaged over about 0.1 eV, is highest (0.36) at the upper end of that range. Within 1.5 eV of the Fermi level it is lowest (0.24) at +0.15 eV.", "The rest of the states lies in shells that aren't named, such as most elements' outer s, or in no orbital, as between the atoms. At the Fermi level it is so large that the named shells are a poor description. Most metals' empty p shells aren't projected on, so their neighbours' counts and shares take in part of that weight."]}, "run_times": {"this_property": ["Our DFT code, r²SCAN single point with density of states (10 atoms, 288 k-points, 1,650-point k-mesh for the density of states): 38 s on 16 vCPUs (AMD EPYC)."]}}